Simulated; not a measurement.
{"material": "amorphous Ta₄₈Bi₂₉Ge₁₂La₁₁ oxide", "family": "optical oxide films and glasses", "design": {"base": "Ta", "second": "Bi", "second_percent": 29, "third": "Ge", "third_percent": 12, "fourth": "La", "fourth_percent": 11}, "nominal_atomic_percent": {"Bi": 9.54, "Ge": 3.95, "La": 3.62, "O": 67.11, "Ta": 15.79}, "method": "One cell of this glass, which learned potentials quenched from the melt and DFT then relaxed. One cell's values scatter about the glass's. Springs kept the hot anions from pairing. So fast a quench leaves more disorder than a real glass has, and the composition may really crystallise or unmix. VASP then calculated the cells in r²SCAN+rVV10 at one k-point, without spin. A cell counts as relaxed if no force is over 0.15 eV/Å. A learned potential proposes how the ions follow a strain or a field, and directions in which it slides are pinned. That can leave one cell's modulus a fifth too high. The moduli are Voigt's averages, an upper bound. Neighbours are counted within 1.32 times the cation's usual distance to its three nearest anions, and their means are over the cations. The mean bond length averages each kind of bond's median. The formation energy is from the elements' crystals and molecules, whose runs had their own cutoff and k-meshes, with no correction. ε∞ and the Born charges are plain r²SCAN's. ε∞ and the Born charges are from our DFT code, by perturbation theory on a 3×3×3 mesh, and the ions' part of κ from its r²SCAN+rVV10 forces at one k-point. For the charges and the ions' part, our DFT code first relaxed each cell's atoms and volume again, in r²SCAN+rVV10. ε∞, the other values and any relaxed structure shown are of the cells as VASP had relaxed them. The spectrum is VASP's r²SCAN+U, with a U of 3 eV on La's 4f shell, in Dudarev's form. It is of independent electrons on a 2×2×2 mesh, with the empty bands raised by HSE06's shift from r²SCAN+U's levels. Tauc's line is fitted where α is 30,000 to 200,000 per cm, and no gap is given where it ends well below the cells' lowest transitions. The index is at 633 nm, from our DFT code's ε∞, with that spectrum's dispersion.", "check_against_measurements": {"summary": "Against measurements on dense films and bulk glasses of oxides and oxynitrides, this method's mean error, and its root-mean-square error in a change, were: density 1% low and 5% (45 cases); Young's modulus 18% low and 21% (29 cases); index 1% high and 3% (34 cases); dielectric constant κ 3% low and 37% (76 cases); Tauc gap 13% low and 23% (31 cases, and 1 with no value). Over amorphous materials of all sorts, they were 1% high and 2% for 50 bond lengths, and 1% high and 13% for 53 coordination numbers. No formation energy or thermal conductivity was compared. Those cases had ε∞, the Born charges and the forces from VASP, so the index and κ with our DFT code's haven't been compared with measurements. Those cases had no U on La, so the Tauc gap and the index with it haven't been compared with measurements.", "properties": {"density": {"bar": "met", "least_change_taken_as_resolved": "12%"}, "Young's modulus": {"bar": "missed, with an error in a change of 21% (23% among films), against a bar of 11% and 64% for predicting no change", "least_change_taken_as_resolved": "26%"}, "refractive index": {"bar": "missed, with an error in a change of 4.1% among films, against a bar of 3.5% and 19% for predicting no change", "least_change_taken_as_resolved": "7%"}, "dielectric constant κ": {"bar": "missed, with an error in a change of 37% (45% among films), against a bar of 15% and 90% for predicting no change", "least_change_taken_as_resolved": "57%"}, "Tauc gap": {"bar": "missed, with an error in a change of 23%, against a bar of 9% and 39% for predicting no change", "least_change_taken_as_resolved": "26%"}, "mean bond length": {"bar": "missed, with an error in a change of 2.7% among films, against a bar of 2% and 22% for predicting no change", "least_change_taken_as_resolved": "4%"}, "mean coordination number": {"bar": "missed, with an error in a change of 13% (15% among films), against a bar of 10% and 69% for predicting no change", "least_change_taken_as_resolved": "17%"}}}, "atoms_in_the_cell": {"Bi": 10, "Ge": 4, "La": 4, "O": 69, "Ta": 16}, "density_g_per_cm3": 7.724, "youngs_modulus_gpa": 80.364, "mean_coordination": 5.912, "mean_bond_length_angstrom": 2.157, "formation_energy_ev_per_atom": -2.595, "static_dielectric_constant": 22.588, "refractive_index": 2.169, "tauc_gap_ev": 4.105, "bulk_modulus_gpa": 62.765, "shear_modulus_gpa": 31.231, "electronic_dielectric_constant": 4.496, "hse06_gap_between_levels_at_gamma_ev": 4.355, "failures": [], "structure_from_the_learned_potential": {"cubic_cell_side_angstrom": 11.587, "positions_angstrom": {"Bi": [[6.34, 3.977, 7.793], [1.875, 5.926, 6.733], [10.986, 0.47, 8.321], [7.336, 0.975, 6.042], [2.153, 3.669, 0.874], [10.866, 5.553, 10.164], [7.46, 1.054, 9.805], [9.464, 10.852, 1.529], [0.048, 1.385, 4.097], [10.226, 6.79, 4.959]], "Ge": [[4.317, 9.677, 2.158], [6.48, 6.604, 5.101], [4.563, 11.405, 10.501], [6.825, 9.759, 11.556]], "La": [[2.012, 7.833, 0.169], [3.53, 1.535, 7.101], [4.933, 1.493, 1.91], [5.527, 7.824, 8.76]], "O": [[0.299, 8.014, 5.261], [9.628, 0.951, 3.595], [0.114, 7.657, 10.174], [0.741, 3.311, 10.675], [11.297, 5.725, 3.43], [3.655, 8.189, 1.717], [5.597, 10.382, 1.116], [5.293, 9.617, 3.67], [7.051, 2.828, 1.271], [2.723, 1.642, 0.803], [3.321, 3.318, 9.243], [8.585, 11.467, 7.509], [7.017, 3.212, 9.979], [7.548, 7.468, 3.946], [0.294, 5.812, 0.547], [3.856, 0.004, 8.876], [2.852, 5.454, 4.835], [7.929, 11.234, 0.007], [9.465, 6.605, 1.464], [11.092, 10.206, 7.038], [10.154, 7.888, 7.6], [0.237, 0.796, 11.415], [0.43, 10.991, 4.701], [7.061, 5.761, 6.482], [4.276, 9.423, 7.422], [3.294, 11.104, 2.215], [3.334, 8.453, 9.668], [9.626, 1.696, 10.079], [6.032, 1.652, 7.61], [2.978, 5.693, 11.198], [1.914, 3.696, 6.905], [6.831, 1.845, 3.619], [4.758, 3.448, 6.003], [6.531, 10.558, 5.711], [2.807, 9.218, 4.987], [10.743, 1.704, 6.406], [3.732, 3.127, 3.183], [4.601, 3.645, 0.498], [9.854, 4.128, 11.547], [1.418, 1.48, 8.422], [9.865, 9.889, 9.224], [3.825, 6.078, 7.852], [8.898, 6.662, 10.273], [10.761, 5.113, 6.17], [9.089, 3.13, 4.796], [6.494, 8.055, 11.038], [0.569, 0.407, 2.349], [7.434, 8.792, 8.06], [9.008, 4.188, 2.529], [8.328, 3.244, 7.437], [5.747, 8.119, 5.654], [10.97, 3.518, 8.283], [1.476, 8.533, 7.661], [7.98, 10.404, 3.046], [2.149, 10.886, 6.993], [9.362, 1.607, 1.247], [4.243, 0.12, 5.415], [8.816, 9.262, 5.508], [11.559, 3.254, 1.732], [3.074, 10.693, 11.081], [5.447, 1.175, 11.092], [8.257, 8.939, 0.854], [0.944, 10.309, 9.409], [6.922, 5.632, 0.704], [1.56, 5.318, 8.964], [0.924, 9.764, 0.834], [5.648, 5.503, 4.003], [5.474, 5.333, 9.87], [5.914, 10.313, 10.036]], "Ta": [[1.62, 11.483, 0.927], [2.699, 9.966, 8.714], [1.2, 3.326, 8.676], [4.452, 9.884, 5.581], [3.589, 5.137, 9.553], [11.399, 8.788, 8.757], [4.24, 4.341, 4.47], [8.939, 9.531, 7.445], [10.626, 2.316, 11.551], [8.095, 7.052, 0.262], [9.911, 3.415, 6.475], [6.318, 3.994, 0.004], [7.283, 9.35, 4.362], [10.624, 5.044, 1.842], [1.055, 9.688, 5.821], [8.469, 2.431, 2.934]]}}, "structure_relaxed_by_dft": {"cubic_cell_side_angstrom": 11.424, "positions_angstrom": {"Bi": [[6.016, 3.75, 8.008], [2.526, 5.747, 6.281], [10.649, 0.461, 7.805], [6.727, 0.938, 5.95], [2.498, 3.809, 1.533], [10.351, 5.475, 10.021], [7.33, 0.82, 9.693], [10.318, 10.579, 2.318], [0.119, 2.077, 3.957], [9.902, 6.959, 4.479]], "Ge": [[3.887, 9.408, 2.505], [6.47, 6.483, 5.544], [4.254, 11.178, 10.211], [6.379, 9.683, 0.12]], "La": [[1.651, 7.839, 0.068], [3.278, 1.363, 6.869], [4.927, 1.202, 1.923], [5.703, 7.459, 8.889]], "O": [[0.186, 9.505, 3.761], [9.739, 0.936, 3.659], [11.277, 7.491, 9.486], [0.257, 3.423, 10.142], [0.095, 5.362, 3.335], [3.235, 8.071, 1.666], [5.224, 10.183, 1.337], [5.319, 9.29, 3.662], [7.064, 2.501, 1.199], [2.653, 1.751, 0.964], [3.103, 3.245, 9.242], [8.399, 11.298, 7.016], [6.958, 3.042, 9.967], [7.775, 7.566, 4.973], [11.375, 5.968, 0.458], [3.413, 11.204, 8.69], [3.728, 5.135, 4.665], [7.743, 10.718, 11.389], [9.194, 6.371, 2.275], [0.097, 10.255, 6.406], [10.027, 7.926, 6.595], [0.378, 0.9, 11.208], [1.562, 0.722, 4.952], [6.715, 5.806, 7.156], [4.56, 9.046, 7.515], [3.062, 10.988, 2.426], [3.208, 8.022, 9.583], [9.507, 1.575, 9.775], [5.787, 1.33, 7.87], [2.712, 5.524, 11.292], [2.114, 3.66, 6.667], [6.299, 2.464, 3.516], [5.007, 2.964, 5.97], [6.664, 9.893, 5.646], [2.995, 9.204, 4.322], [10.591, 1.954, 6.057], [3.701, 2.875, 3.246], [4.599, 3.5, 0.759], [9.502, 4.031, 0.113], [1.19, 1.582, 8.064], [9.728, 9.722, 8.296], [4.005, 5.812, 7.877], [8.83, 6.871, 10.939], [9.473, 5.148, 5.469], [8.362, 2.642, 4.844], [6.423, 7.927, 11.391], [0.554, 0.509, 2.498], [7.388, 8.491, 7.779], [9.189, 3.683, 2.713], [8.012, 3.089, 7.465], [5.06, 7.538, 5.585], [10.772, 3.967, 7.636], [1.597, 8.075, 7.235], [7.31, 0.028, 3.09], [2.748, 10.242, 6.454], [9.375, 1.43, 1.245], [4.708, 0.002, 5.417], [8.957, 9.713, 4.623], [0.166, 3.228, 1.502], [2.916, 10.547, 11.165], [5.23, 1.028, 10.857], [7.732, 8.631, 2.159], [0.989, 9.91, 8.934], [6.826, 5.408, 1.099], [1.583, 5.346, 8.742], [0.625, 9.821, 0.962], [6.391, 5.174, 4.359], [5.324, 5.13, 10.069], [5.488, 9.907, 9.972]], "Ta": [[1.672, 0.062, 0.913], [2.723, 9.309, 8.289], [1.02, 3.451, 8.352], [4.546, 9.488, 5.604], [3.335, 5.039, 9.596], [11.259, 8.582, 8.009], [5.014, 3.797, 4.316], [8.515, 9.362, 6.673], [10.417, 2.243, 11.299], [7.842, 6.982, 1.021], [9.362, 3.461, 6.255], [6.278, 3.864, 0.132], [7.298, 9.689, 3.695], [10.547, 4.868, 1.861], [1.364, 10.293, 4.976], [8.243, 2.096, 2.899]]}}, "run_times": ["r²SCAN response to a field in our DFT code, 8 runs (98 to 103 atoms): 41 to 62 s each on one H100.", "r²SCAN+rVV10 relaxation in our DFT code, 4 runs (98 to 103 atoms): 73 to 113 s each on 8 vCPUs (AMD EPYC).", "r²SCAN+rVV10 force constants in our DFT code, along moves proposed by the learned potential PET-MAD-S 1.6, 4 runs (98 to 103 atoms): 175 to 549 s each on 8 vCPUs (AMD EPYC, Intel Xeon)."]}